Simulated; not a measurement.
{"formula": "Mg3HgS4", "space_group": "P-43m", "property": "point defect", "of": {"defect": "Hg on Mg's site"}, "method": {"name": "HSE06 supercell at one k-point, with the atoms held where r²SCAN left them after a search in PBEsol, and corrected for its size", "program": "VASP 6.6.1, with our DFT code for the band gap and the permittivities, and pydefect 0.10.1 for the correction"}, "notes": ["An electron that might trap itself beside it wasn't sought. This Hg has no valence electron left to give once the defect's charge is 0, so at +2 the further holes are on the host's atoms. Only the nearest neighbours are listed, so longer bonds may be left out.", "The remaining notes are on the crystal's structure and ground state.", "The gap in r²SCAN is typically 20 to 30% too narrow, by our tests."], "caution": "Some of these results are doubtful; see the notes after them.", "values": {"host_band_gap_eV": 2.98, "stable_charges": [2, 0], "transition_levels": [{"charges": "+2/0", "above_valence_band_eV": 0.47, "below_conduction_band_eV": 2.5}]}, "structure": {"cell": {"a": 5.724}, "sites": [["Mg", "3c", 0, 0.5, 0.5], ["Hg", "1a", 0, 0, 0], ["S", "4e", 0.2587, 0.2587, 0.2587]], "relaxed_in": "r²SCAN", "starting_structure": "a calculated one, made by putting other elements into a structure from the Materials Project or the Crystallography Open Database and relaxing it with the learned potential PET-OMat"}, "ground_state": {"method": "r²SCAN", "program": "our DFT code", "energy_above_hull_meV_per_atom": 34, "magnetic_order": "none"}, "notes_on_the_results": {"notes": ["Charges from +4 to −2 were calculated, in a supercell of 48 atoms whose images lie 9.9 Å apart. There, at one mean-value k-point, away from Γ, VASP relaxed 21 defect structures with PBEsol, and then, with r²SCAN, the best at each charge that the defect held. A relaxation stops, often at its first step in the second functional, once it is predicted to gain under 4 meV more in the first or 8 meV in the second, and that gain is counted. One that runs out of steps may have up to 50 meV left. The size correction (after Kumagai and Oba) uses a static permittivity of 8.5.", "VASP then ran HSE06 on four of the defect's structures and on the perfect cell, with the atoms held. Those are the states that were stable in r²SCAN or might become so, and the hybrid hasn't tested any other charge. The valence-band top is the perfect cell's highest level, moved by r²SCAN's step from its k-point to the true top, and the gap of 3.0 eV is HSE06's by our DFT code. These values leave out spin–orbit coupling, which narrows the ground state's gap by 0.02 eV.", "As the Fermi level rises through the gap, the defect's charge goes from +2 to 0. (+2/0) lies 0.47 eV above the valence-band top and 2.50 eV below the conduction-band bottom. It takes more than one electron at once (negative U), and there the charge +1 lies 0.51 eV higher. No negative state was found to be stable in the gap.", "Counting from the valence-band top, the study from r²SCAN's energies, in the same gap, has (+2/0) at 0.39 eV.", "At a charge of 0, it has 4 S at 2.57 Å, where Mg had 4 S at 2.45 Å. At a charge of +2, it has 3 S at 2.38 to 2.89 Å, where Mg had 4 S at 2.45 Å (of which 1 S is now 2.96 Å away), and lies 1.0 Å off the site, and 2 S atoms have moved 0.9 Å off their sites, and two S have formed a bond of 2.13 Å.", "In the study in r²SCAN, but for the move of the valence-band top to HSE06's, the last hole at a charge of +2 is bound hardly more deeply, if at all, than one that traps itself in the perfect crystal, which gains 0.22 eV with its self-interaction avoided. So it may belong or pass to the host, and that charge may not be stable. HSE06 often makes so wide a gap too narrow, by a few tenths of an eV or, in the widest, by over 2 eV, so levels may lie further from one edge or both than is given, and one just inside the true gap may be missed.", "Another form of this crystal is 4 meV per atom lower, so this one may be unstable to a distortion that this supercell can't hold."], "on_the_method": {"known_error": "This sort of defect wasn't checked systematically, but donors' levels deeper than 0.1 eV were 0.3 eV from measured ones on average, and anion vacancies' 0.5 eV."}}, "run_times": {"this_property": ["Our DFT code, r²SCAN single point (8 atoms, 54 k-points): 3 s on 4 vCPUs (AMD EPYC 9R45).", "Our DFT code, HSE06 single point with band energies (8 atoms, 54 k-points, bands at 2 k-points): 20 s on 16 vCPUs (AMD EPYC).", "Our DFT code, r²SCAN single point with band energies (8 atoms, 5×5×5 k-mesh, bands at 4 k-points): 5 s on 4 vCPUs (Intel Xeon 6975P-C).", "Our DFT code, r²SCAN DFPT Γ-point phonons, permittivity and Born charges with their ground state (8 atoms, 5×5×5 k-mesh, further k-points of its own for the field's response): 23 s on 16 vCPUs (AMD EPYC).", "pydefect, finite-size charge corrections, 30 runs: 2 to 3 s each on 4 vCPUs, summing to 65 s.", "Its runs, timed or not, include those on the perfect crystal, and the semilocal search for the defect's structures."]}}